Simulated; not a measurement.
{"formula": "La3BiO6", "space_group": "R-3", "property": "vacancy", "of": {"defect": "La vacancy", "charge": 0}, "method": {"name": "r²SCAN supercell, relaxed in a fixed cell", "program": "dft", "known_error": "In 25 pure metals the vacancy's energy was 0.3 eV from the measured one on average and up to 1.1 eV off, and five vacancies other than O's in compounds with a gap were 0.2 to 1.1 eV too low; no alloy or metallic compound was checked, and of magnetic compounds only two oxides, whose O vacancies were 0.3 and 0.9 eV too high."}, "notes": ["It is in a supercell of 60 atoms that repeats every 10.3 Å.", "In the compound the chemical potential of La is at most its element's, and wherever it is lower, the vacancy costs less by as much.", "Only the neutral defect was calculated, though in a crystal with a gap a charged one may cost less.", "The values leave out spin–orbit coupling.", "The remaining notes are on the crystal's structure and ground state.", "With spin–orbit coupling a gap in r²SCAN is usually too narrow, so it needn't be nearer the real one than the gap without."], "caution": "Some of these results are doubtful; see the notes after them.", "structure": {"cell": {"a": 10.253, "c": 11.95}, "sites": [["La", "18f", 0.0389, 0.2656, 0.2087], ["Bi", "3a", 0, 0, 0], ["Bi", "3b", 0, 0, 0.5], ["O", "18f", 0.028, 0.1879, 0.8713], ["O", "18f", 0.0287, 0.2192, 0.4045]], "relaxed_in": "r²SCAN", "starting_structure": "a calculated one from the Alexandria database"}, "values": {"formation_energy_with_its_atom_put_in_its_element_eV": 8.98, "the_same_with_no_atom_moved_eV": 13.51, "element_as": "double hcp La (space group P6_3/mmc)", "change_of_net_moment_muB": 1.0}, "ground_state": {"method": "r²SCAN", "program": "dft", "energy_above_hull_meV_per_atom": 56, "magnetic_order": "none"}, "notes_on_the_results": {"notes": ["Relaxing moves the nearest atoms: 6 O by 0.21 to 0.53 Å outwards. The distances that shorten by 0.4 Å or more, to under 3.6 Å, are 7 O–O from 3.56 to 3.10 Å, 1 O–O from 3.56 to 3.14 Å and 1 O–O from 4.07 to 3.56 Å.", "The crystal's gap in r²SCAN is 3.12 eV, and the vacancy leaves 1.0 empty states in it, about 0.8 eV above the valence band, and 2.0 empty states in it, about 1.6 eV above the valence band. Its filled levels lie up to about 0.2 eV above the valence band.", "Many real oxides, nitrides and halides trap a hole on one or two anions beside a cation's vacancy, and a functional without exact exchange tends to spread it. So such a vacancy's empty levels may lie much deeper in the gap, and nothing here shows that it is a shallow acceptor.", "One O lies 7.9 Å away, about as far as the supercell reaches, yet its bond to one Bi, which is 6.2 Å from the defect, goes from 2.42 to 2.53 Å. So the distortion may be that of the defect and its copies together, and a lone one's may differ. A learned potential (PET-OMat) gave DFT its first guess, and found no other low minimum by pushing the atoms around this vacancy. Eight further starting structures for DFT had a new bond between two of the vacancy's anions, or one anion moved into the empty site. Those gave no clearly lower form. Also relaxed: the same site from the undistorted crystal, 0.07 eV higher (its largest move is O's 0.58 Å, its shortest new contact is O–O at 2.90 Å and its highest filled level lies about 0.3 eV above the valence band); the same site from a starting structure with bonded anions, 1.82 eV higher (its largest move is O's 1.03 Å and its shortest new contact is O–O at 1.48 Å); the same site from a starting structure with bonded anions, 1.88 eV higher (its largest move is O's 2.88 Å and its shortest new contact is O–O at 1.49 Å); the same site from a starting structure with an anion in the empty site, 1.96 eV higher; the same site from a starting structure with bonded anions, 2.01 eV higher; the same site from a starting structure with bonded anions, 2.44 eV higher; the same site from a starting structure with an anion in the empty site, 2.62 eV higher.", "The remaining notes are on the crystal's structure and ground state.", "Without spin–orbit coupling, a wide gap in r²SCAN of an oxide of Bi is typically within about 10% of the measured edge of absorption."]}, "run_times": {"this_property": ["The learned potential PET-OMat, relaxations of a supercell with a vacancy (59 atoms, 1 defect position): 53 s on 16 vCPUs (AMD EPYC).", "r²SCAN relaxation in a fixed cell, 21 runs (9 k-points): from 36 s (59 atoms, spin-polarised, 4 steps) to 3.3 min (59 atoms, spin-polarised, 21 steps) on 16 vCPUs, summing to 27 min.", "r²SCAN single point, 24 runs: from 22 s (59 atoms, 9 k-points, spin-polarised) to 1.7 min (59 atoms, 18 k-points, spin-polarised) on 16 vCPUs, summing to 18 min.", "r²SCAN single point, 2 runs (20 atoms): 7 s (27 k-points) and 11 s (54 k-points) on 4 vCPUs (Intel Xeon).", "Together these used 12 vCPU-hours.", "Its runs, timed or not, include those on the perfect crystal, but not any shared ones behind its element's energy."]}}